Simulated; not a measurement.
{"formula": "SnO", "space_group": "Pca2_1", "property": "Raman spectrum", "method": {"name": "harmonic modes at Γ, from force constants by displacements in r²SCAN+rVV10, and Born charges and Raman tensors by perturbation theory in r²SCAN, with Placzek's formula for a powder's areas at 532 nm and 300 K, off resonance", "program": "The DFT code, with our own scripts for the modes, their symmetries and their areas", "known_error": "In our tests on 40 insulators, half of 110 measured Raman lines were met within 1.4%, and nine in ten within 7%; the line of largest area was the one that is measured strongest in 8 of 10 crystals (whose spectra we took from memory), and no efficiency was set against a measured one."}, "notes": ["Strongest means of largest area. Widths aren't calculated, and a narrow line may stand taller.", "Only a few kinds of bond are examined in naming a mode's motion, so it may also stretch others.", "Stability away from Γ wasn't calculated.", "The values leave out spin–orbit coupling.", "The remaining notes are on the crystal's structure and ground state.", "The gap in r²SCAN+rVV10 is typically 20 to 30% too narrow, by our tests."], "caution": "Some of these results are doubtful; see the notes after them.", "structure": {"cell": {"a": 5.343, "b": 5.617, "c": 5.07}, "sites": [["Sn", "4a", 0.0211, 0.2296, 0], ["O", "4a", 0.1267, 0.1008, 0.3729]], "relaxed_in": "r²SCAN+rVV10", "starting_structure": "a calculated one from the Alexandria database"}, "values": {"lines_allowed_by_symmetry": 21, "strongest_line_cm-1": 218, "strongest_line_percent_of_area": 50, "strongest_line_efficiency_1e-9_per_cm_per_sr": 1900, "total_efficiency_1e-9_per_cm_per_sr": 3800, "lines": [{"frequency_cm-1": 81, "symmetry": "B1", "area_percent_of_strongest": "<1", "kinetic_energy_and_motion": "Sn 79%, O 21%"}, {"frequency_cm-1": 85, "symmetry": "A2", "area_percent_of_strongest": 3, "kinetic_energy_and_motion": "Sn 86%"}, {"frequency_cm-1": 99, "symmetry": "A1", "area_percent_of_strongest": 7, "kinetic_energy_and_motion": "Sn 90%"}, {"frequency_cm-1": 108, "symmetry": "B2", "area_percent_of_strongest": 21, "kinetic_energy_and_motion": "Sn 94%"}, {"frequency_cm-1": 125, "symmetry": "A2", "area_percent_of_strongest": 12, "kinetic_energy_and_motion": "Sn 96%"}, {"frequency_cm-1": 143, "symmetry": "A2", "area_percent_of_strongest": "<1", "kinetic_energy_and_motion": "Sn 93%"}, {"frequency_cm-1": 157, "symmetry": "A1", "area_percent_of_strongest": 29, "kinetic_energy_and_motion": "O 81%, Sn 19%"}, {"frequency_cm-1": 186, "symmetry": "B1", "area_percent_of_strongest": 8, "kinetic_energy_and_motion": "Sn 99%"}, {"frequency_cm-1": 187, "symmetry": "B2", "area_percent_of_strongest": 2, "kinetic_energy_and_motion": "Sn 97%"}, {"frequency_cm-1": 218, "symmetry": "A1", "area_percent_of_strongest": 100, "kinetic_energy_and_motion": "Sn 90%"}, {"frequency_cm-1": 255, "symmetry": "B1", "area_percent_of_strongest": "<1", "kinetic_energy_and_motion": "O 77%, Sn 23%"}, {"frequency_cm-1": 261, "symmetry": "B2", "area_percent_of_strongest": "<1", "kinetic_energy_and_motion": "O 91%"}, {"frequency_cm-1": 271, "symmetry": "A2", "area_percent_of_strongest": 4, "kinetic_energy_and_motion": "O 83%, Sn 17%"}, {"frequency_cm-1": 422, "symmetry": "A1", "area_percent_of_strongest": "<1", "kinetic_energy_and_motion": "O 93%; stretches Sn–O"}, {"frequency_cm-1": 441, "symmetry": "B1", "area_percent_of_strongest": "<1", "kinetic_energy_and_motion": "O 93%; stretches Sn–O"}, {"frequency_cm-1": 453, "symmetry": "A1", "area_percent_of_strongest": 2, "kinetic_energy_and_motion": "O 94%; stretches Sn–O"}, {"frequency_cm-1": 474, "symmetry": "B2", "area_percent_of_strongest": "<1", "kinetic_energy_and_motion": "O 94%; stretches Sn–O"}, {"frequency_cm-1": 482, "symmetry": "A2", "area_percent_of_strongest": 1, "kinetic_energy_and_motion": "O 96%; stretches Sn–O"}, {"frequency_cm-1": 509, "symmetry": "B2", "area_percent_of_strongest": "<1", "kinetic_energy_and_motion": "O 95%; stretches Sn–O"}, {"frequency_cm-1": 525, "symmetry": "A2", "area_percent_of_strongest": 6, "kinetic_energy_and_motion": "O 96%; stretches Sn–O"}, {"frequency_cm-1": 534, "symmetry": "B1", "area_percent_of_strongest": "<1", "kinetic_energy_and_motion": "O 96%; stretches Sn–O"}], "optical_modes_by_where_symmetry_allows_them": {"Raman": "6A2", "Raman and infrared": "5A1 + 5B1 + 5B2"}, "mean_electronic_permittivity": 6.18}, "ground_state": {"method": "r²SCAN+rVV10", "program": "dft", "energy_above_hull_meV_per_atom": 59, "magnetic_order": "none"}, "notes_on_the_results": {"notes": ["In the vibration at 218 cm⁻¹, with the largest move of an atom taken as 0.1 Å, the first-order changes of length include +0.05 to +0.10 Å for Sn–O (2.10 to 2.12 Å long).", "With a least direct gap of only 2.35 eV in r²SCAN+rVV10, the Raman strengths are rough, and in our test a gap of 1.2 eV gave ZnO the wrong strongest line. They grow fast as a gap narrows, so any error in the gap shows in them, and a laser of 2.33 eV that is near the real gap, or above it, gives other strengths, by resonance.", "Polar modes are given at their transverse frequencies, with only the Raman area that is scattered within about 15 cm⁻¹ of those. Their longitudinal and oblique waves scatter at other frequencies, up to 607 cm⁻¹, and are left out of the lines, the total and the shares.", "The remaining notes are on the crystal's structure and ground state.", "Another structure of this formula, a measured one (COD 1100021) in space group P4/nmm, lies 20 meV per atom below the crystal."]}, "run_times": {"this_property": ["r²SCAN+rVV10 finite-difference Γ-point phonons with their ground state (8 atoms, 96 k-points): 63 s on 16 vCPUs (Intel Xeon).", "r²SCAN DFPT permittivity and Born charges with their ground state (8 atoms, 96 k-points, further k-points of its own for the field's response): 16 s on 16 vCPUs (Intel Xeon).", "r²SCAN DFPT Raman tensors and χ⁽²⁾ with their ground state (8 atoms, 100 k-points, 294-point k-mesh for the density and further k-points of its own for the field's response): 3.0 min on 16 vCPUs (Intel Xeon).", "Together these used 69 vCPU-minutes."]}}